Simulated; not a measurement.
{"conductor": "Ni2Si (δ phase)", "space_group": "Pnma", "grain_boundary": "asymmetric 29° boundary (3 -1 0)/(-1 1 0)", "series": ["Asymmetric high-angle grain boundaries in Ni2Si (δ phase)"], "method_of_the_energies": "Plane-wave PAW DFT in our DFT code, at 0 K, without vibrations or spin–orbit coupling. The periodic cell has 246 atoms, and two boundaries about 16 Å apart, which an inversion makes alike. r²SCAN relaxed its atoms (to 0.015 eV/Å, on a coarser mesh, and without the program's test for saddles) and its third vector. The energies are single points on a mesh of 24 k-points in the whole zone, in a single layer along the normal, with a Gaussian smearing of 0.15 eV extrapolated to none, and with the search for lower electronic states on. Those in PBEsol and RPBE are on r²SCAN's structures, scaled evenly to each method's own bulk volume. The plane waves fade out smoothly around 480 eV in r²SCAN, 450 eV in PBEsol and 450 eV in RPBE. The boundary's energy is the excess over the perfect crystal, strained as each grain is, on the same k-points in the plane, so that much of their error cancels.", "method_of_the_resistance": "Landauer transmission at zero bias between two semi-infinite perfect crystals, from plane-wave PAW DFT in our DFT code, in r²SCAN, PBEsol and LAK (the meta-GGA of Lebeda, Aschebrock and Kümmel), all on one structure. The junction's potential comes from a slab of 363 atoms, with about 15 Å or more of each crystal, k-points that span 38 Å or more, a Gaussian smearing of 0.1 eV and no search for lower electronic states. Each crystal's potential comes from a bulk run of its own. The plane waves fade out smoothly around 480 eV in r²SCAN, 360 eV in PBEsol and 570 eV in LAK. The conductance per area, G, is averaged over the electrons' energies at 300 K, with the atoms at rest, and is summed over 58 inequivalent k-points in r²SCAN, on a fixed mesh of 14×8. With G₁ and G₂ the perfect crystals' ballistic conductances, the specific resistance is 1/G − (1/G₁ + 1/G₂)/2, a formula that takes the arriving electrons' directions to be randomised. 1 fΩ m² is 10⁻¹⁵ Ω m². The junction is one boundary of the periodic cell, cut midway to the next on each side, and not relaxed again. The program's second, refined self-consistent run was left out.", "structure_found_by": "Learned potentials only proposed the structures. 4 independent searches, and one more from their best, made 7,560 trials on the learned PET-MAD-XS, many with annealing, that varied the grains' slide and the boundary's number of atoms, and exchanged unlike atoms, at the crystal's own composition. The learned PET-MAD ranked the best, and another learned potential annealed the lowest again. r²SCAN relaxed 23 candidates, and this is the lowest that ended soundly, as the relaxation's mesh ranked them. No larger repeat was tried, and the search kept the boundary to a layer about 10 Å thick.", "tests": "These tests began from our usual meshes, which have a single layer of k-points along the normal. We tested one randomly drawn high-angle boundary in each of nine conductors, in r²SCAN. Grains about 1.7 times as thick changed the energy by at most 3%. Outside MoSi2, they changed the resistance by 4% in Cu and by under 2% in the rest. In six, 18 Å of each crystal in place of 11, and a finer sum over k-points, each changed the resistance by under 1%. MoSi2's changed by 7% with a longer slab and by 2% with a finer sum. Searches twice as long, from other seeds, changed the energy by at most 1.9% for eight boundaries in elemental metals and eight in compounds, but two of their resistances by 5 and 9%. For one boundary each in CoAl, RhAl, IrAl, NiSi and NiSi2, 22 Å of each crystal in place of 15 changed the resistance by at most 0.4%, though a crystal's potential had strayed by up to 0.5 eV. On 15 ordered grain boundaries in 11 conductors, 25 Å of each crystal in the slab changed the resistance by at most 0.5%. As a second code, SIESTA with TBtrans repeated 21 of our smaller general boundaries and faults in PBEsol, on the same structures and by the same formula. Of those, 9 had guests, and all were drawn at random. Our DFT code's whole resistance differed from SIESTA's by a median 0.9%, and by at most 19%.", "lab_check": "We found no usable measurement of the resistance of a boundary or fault in such a compound. On elemental metals' clean boundaries this method missed its lab check, as in earlier studies, since real polycrystals resisted up to several times as much. These energies haven't been compared with measurements.", "geometry": {"chosen": "At random, from the boundaries with unlike planes on the two sides that fit a small periodic cell, are turned by over 15° and lie over 10° from a symmetric one. It stands for a general boundary, but isn't a draw from a real film's.", "lower grain": {"plane": "(3 -1 0)", "along_x": "[0 0 -1]"}, "upper grain": {"plane": "(-1 1 0)", "along_x": "[0 0 -1]"}, "disorientation_deg": 29, "that_smallest_equivalent_rotation's_axis_from_the_boundary's_normal_deg": 90, "largest_strain_of_either_grain_in_the_plane_percent": 0.77, "r²SCAN_lattice_constants_A": [4.932, 3.698, 7.009]}, "doubts": ["Some of these results are doubtful; see the notes after them."], "energy_J_m2": {"r²SCAN": 0.98, "PBEsol": 1.02, "RPBE": 0.81}, "resistance": {"r²SCAN": {"specific_resistance_fOhm_m2": 2.28, "conductance_per_fOhm_m2": 0.2654, "perfect_crystal's_ballistic_conductance_per_fOhm_m2": {"lower grain": 0.656, "upper grain": 0.685}, "percent_of_channels_reflected": {"lower grain": 59.5, "upper grain": 61.3}, "percent_that_must_reflect_for_want_of_a_channel_at_the_same_wavevector_of_this_cell": {"lower grain": 7.0, "upper grain": 11.0}, "change_in_the_resistance_on_every_other_k_point_percent": 3.5}, "PBEsol": {"specific_resistance_fOhm_m2": 2.24, "conductance_per_fOhm_m2": 0.2687, "perfect_crystal's_ballistic_conductance_per_fOhm_m2": {"lower grain": 0.66, "upper grain": 0.689}, "percent_of_channels_reflected": {"lower grain": 59.3, "upper grain": 61.0}, "percent_that_must_reflect_for_want_of_a_channel_at_the_same_wavevector_of_this_cell": {"lower grain": 7.0, "upper grain": 11.0}, "change_in_the_resistance_on_every_other_k_point_percent": 3.1}, "LAK": {"specific_resistance_fOhm_m2": 2.35, "conductance_per_fOhm_m2": 0.2585, "perfect_crystal's_ballistic_conductance_per_fOhm_m2": {"lower grain": 0.645, "upper grain": 0.672}, "percent_of_channels_reflected": {"lower grain": 59.9, "upper grain": 61.5}, "percent_that_must_reflect_for_want_of_a_channel_at_the_same_wavevector_of_this_cell": {"lower grain": 7.0, "upper grain": 11.0}, "change_in_the_resistance_on_every_other_k_point_percent": 3.8}}, "its_range_across_methods_as_percent_of_their_mean": 4.9, "resistivity_that_one_such_boundary_across_a_line_every_10_nm_would_add_uOhm_cm": {"r²SCAN": 22.8, "PBEsol": 22.4, "LAK": 23.5}, "resistance_over_that_of_a_wall_that_scatters_every_electron_at_random": {"r²SCAN": 1.5, "PBEsol": 1.5, "LAK": 1.5}, "copper_by_the_same_methods": {"of": "the mean of six asymmetric high-angle grain boundaries", "specific_resistance_fOhm_m2": {"r²SCAN": 0.185, "PBEsol": 0.184, "LAK": 0.19}, "this_one's_over_that": {"r²SCAN": 12, "PBEsol": 12, "LAK": 12}}, "another_form_of_this_boundary": {"about": "In r²SCAN, the highest form on which one of the searches ended, as the relaxation's mesh ranked them.", "energy_J_m2": 1.02, "specific_resistance_fOhm_m2": 2.15}, "the_boundary": {"about": "In r²SCAN, against the perfect crystal with as many atoms. An atom is disturbed if its dozen or so nearest neighbours lie, as a root mean square, over 0.23 Å from their places on either side, where one of the wrong element counts as missing.", "repeat's_area_A2": 85.7, "excess_volume_A3_per_A2": 0.29, "disturbed_atoms_per_nm2": 71.1, "thickness_of_their_layer_A": 10.2, "change_in_pairs_within_2.47_A_per_nm2": {"Si–Si": 0.0, "Si–Ni": 11.7, "Ni–Ni": 8.2}, "shortest_distances_A": {"Si–Si": {"here": 2.51, "in_the_bulk": 3.11}, "Si–Ni": {"here": 2.18, "in_the_bulk": 2.29}, "Ni–Ni": {"here": 2.39, "in_the_bulk": 2.54}}, "roomiest_hole's_distance_to_its_atoms_A": {"here": 1.98, "in_the_bulk": 1.67}}, "structure": {"repeat_in_the_plane_A": [[7.0088, 0.0, 0.0], [0.0, 12.2336, 0.0]], "lower_crystal": {"fills_the_heights_below_A": 0.0, "vectors_A": [[-7.0088, 0.0, 0.0], [0.0, -12.2336, 0.0], [0.0, -3.4039, 1.4957]], "atoms_A": [["Si", 2.705, 5.855, 1.677], ["Si", -2.705, 6.378, -1.677], ["Si", 0.799, 4.844, -0.566], ["Si", -0.799, 7.389, 0.566], ["Ni", -2.059, 6.196, 2.427], ["Ni", 2.059, 6.038, -2.427], ["Ni", -1.445, 5.185, 0.183], ["Ni", 1.445, 7.049, -0.183], ["Ni", 0.42, 5.925, 1.851], ["Ni", -0.42, 6.308, -1.851], ["Ni", 3.085, 4.914, -0.393], ["Ni", -3.085, 7.319, 0.393]]}, "atoms_between_A": [["Ni", 5.681, 5.262, 0.174], ["Si", 2.718, 9.258, 0.265], ["Ni", 0.457, 9.344, 0.38], ["Ni", 3.913, 7.265, 0.445], ["Ni", 2.043, 11.465, 0.553], ["Si", 6.197, 7.449, 0.778], ["Ni", 5.008, 9.595, 0.919], ["Si", 0.77, 1.486, 0.939], ["Ni", 3.086, 1.486, 1.024], ["Ni", 6.597, 11.743, 1.097], ["Ni", 1.311, 3.764, 1.29], ["Si", 4.328, 11.826, 1.325], ["Si", 2.627, 5.836, 1.703], ["Ni", 3.85, 3.903, 1.72], ["Ni", 5.571, 1.78, 1.756], ["Ni", 0.37, 5.984, 2.05], ["Ni", 1.916, 8.054, 2.056], ["Si", 6.117, 4.048, 2.145], ["Si", 0.775, 10.303, 2.465], ["Ni", 3.087, 10.32, 2.498], ["Ni", 4.872, 6.069, 2.556], ["Si", 4.211, 8.285, 2.602], ["Ni", 1.413, 0.306, 2.783], ["Ni", 6.509, 8.388, 2.877], ["Si", 2.604, 2.449, 2.994], ["Ni", 5.583, 10.788, 3.148], ["Ni", 0.339, 2.602, 3.411], ["Ni", 3.924, 0.583, 3.423], ["Ni", 2.13, 4.596, 3.655], ["Si", 6.174, 0.707, 3.795], ["Ni", 4.717, 3.069, 3.865], ["Ni", 3.037, 6.958, 4.026], ["Si", 0.757, 6.858, 4.097], ["Ni", 6.558, 4.924, 4.309], ["Ni", 1.563, 9.132, 4.324], ["Ni", 4.069, 9.309, 4.558], ["Si", 2.807, 11.242, 4.592], ["Si", 4.211, 5.122, 4.761], ["Ni", 0.512, 11.387, 4.786], ["Ni", 5.401, 7.145, 4.978], ["Ni", 2.064, 1.358, 4.995], ["Si", 6.31, 9.5, 5.016], ["Si", 0.967, 3.352, 5.454], ["Si", 4.315, 1.602, 5.555], ["Ni", 4.955, 11.539, 5.587], ["Ni", 1.827, 5.797, 5.895], ["Ni", 6.742, 1.259, 5.998], ["Ni", 3.172, 3.566, 6.079], ["Si", 3.153, 7.809, 6.128], ["Ni", 0.469, 7.887, 6.175], ["Ni", 5.7, 3.519, 6.249], ["Ni", 2.647, 10.095, 6.549], ["Si", 6.43, 5.844, 6.571], ["Si", 1.498, 12.121, 6.7], ["Ni", 4.985, 9.201, 6.812], ["Ni", 0.194, 10.296, 7.112], ["Ni", 0.771, 4.22, 7.464], ["Ni", 1.952, 1.871, 7.639], ["Ni", 4.678, 1.219, 7.68], ["Si", 4.458, 4.766, 7.685], ["Ni", 4.634, 7.011, 7.776], ["Si", 5.087, 11.239, 7.895], ["Ni", 1.957, 8.156, 8.025], ["Si", 6.701, 2.274, 8.101], ["Si", 6.577, 8.348, 8.219], ["Ni", 2.561, 5.692, 8.35], ["Ni", 2.882, 11.734, 8.395], ["Ni", 0.181, 0.082, 8.668], ["Ni", 0.19, 6.262, 8.756], ["Ni", 3.823, 9.52, 9.018], ["Ni", 3.496, 3.392, 9.122], ["Si", 1.534, 10.152, 9.218], ["Ni", 6.065, 4.064, 9.346], ["Ni", 6.275, 10.17, 9.526], ["Si", 1.38, 4.236, 9.624], ["Si", 3.164, 1.273, 9.635], ["Si", 3.136, 7.433, 9.752], ["Ni", 5.437, 1.657, 9.956], ["Ni", 5.377, 7.751, 10.03], ["Ni", 1.001, 2.027, 10.162], ["Ni", 0.842, 8.178, 10.288], ["Ni", 4.295, 5.481, 10.39], ["Ni", 4.422, 11.611, 10.424], ["Ni", 1.879, 11.95, 10.782], ["Si", 6.539, 6.076, 10.947], ["Si", 6.646, 0.005, 10.958], ["Ni", 1.834, 5.996, 10.959], ["Si", 4.921, 3.421, 11.231], ["Ni", 2.695, 9.613, 11.275], ["Si", 4.984, 9.554, 11.304], ["Ni", 2.663, 3.585, 11.438], ["Ni", 0.179, 3.992, 11.718], ["Ni", 0.272, 10.117, 11.789], ["Ni", 3.674, 1.304, 11.946], ["Ni", 3.733, 7.424, 12.012], ["Ni", 6.18, 1.798, 12.361], ["Ni", 6.226, 7.911, 12.403], ["Si", 1.447, 1.973, 12.468], ["Si", 1.499, 8.064, 12.495], ["Si", 3.105, 11.406, 12.643], ["Si", 3.067, 5.364, 12.761], ["Ni", 5.383, 11.598, 12.798], ["Ni", 5.343, 5.473, 12.801], ["Ni", 0.871, 12.103, 13.171], ["Ni", 0.795, 5.971, 13.241], ["Ni", 4.313, 3.26, 13.467], ["Ni", 4.345, 9.379, 13.495], ["Ni", 1.872, 9.882, 13.852], ["Ni", 1.836, 3.77, 13.874], ["Si", 6.556, 3.904, 13.952], ["Si", 6.592, 10.026, 13.967], ["Si", 4.956, 1.155, 14.176], ["Si", 4.99, 7.276, 14.21], ["Ni", 2.686, 1.342, 14.299], ["Ni", 2.707, 7.451, 14.342], ["Ni", 0.193, 1.809, 14.679], ["Ni", 0.226, 7.942, 14.719], ["Ni", 3.712, 11.351, 14.92], ["Ni", 3.738, 5.228, 14.96], ["Ni", 6.194, 11.826, 15.311], ["Ni", 6.214, 5.712, 15.335], ["Si", 1.472, 11.973, 15.42], ["Si", 1.482, 5.869, 15.444]], "upper_crystal": {"fills_the_heights_above_A": 15.565, "vectors_A": [[0.0, -6.1168, 0.0], [7.0088, 0.0, 0.0], [0.0, -2.2068, 2.9685]], "atoms_A": [["Si", 8.487, 1.96, 12.472], ["Si", 3.078, 3.132, 15.689], ["Si", 6.583, 3.915, 13.956], ["Si", 4.982, 1.177, 14.205], ["Ni", 3.726, 1.313, 11.978], ["Ni", 7.839, 3.779, 16.184], ["Ni", 4.335, 3.268, 13.462], ["Ni", 7.23, 1.824, 14.699], ["Ni", 6.202, 1.809, 12.367], ["Ni", 5.363, 3.283, 15.794], ["Ni", 8.867, 3.764, 13.852], ["Ni", 2.698, 1.328, 14.31]]}}, "notes_on_the_results": {"doubts": ["Atoms in the middle between the two boundaries lie up to 0.2 Å from the crystal's sites, so the junction is strained where it meets the perfect crystals, and a longer cell may give other values.", "In r²SCAN another form, within 0.04 J/m² of this one, resists 6% less.", "In r²SCAN, PBEsol and LAK: a crystal's potential in the slab strays from its bulk's by over 0.15 eV somewhere, so the slab may be too short."]}, "run_times": ["r²SCAN relaxation of the bulk, in our DFT code (12 atoms): 9 s on one H100.", "r²SCAN relaxation of the two strained crystals, in our DFT code (12 atoms): 56 s on one H100.", "search for the boundary's low forms, on the learned potentials PET-MAD-XS and PET-MAD, 5 runs: 6,054 to 6,167 s each on 32 vCPUs (AMD EPYC, Intel Xeon).", "anneals by molecular dynamics, and relaxations with a learned potential, and not DFT, 3 runs (246 to 258 atoms): 559 to 784 s each on one shared H100.", "r²SCAN relaxation of a form of the boundary, in our DFT code, 23 runs (246 to 270 atoms): 174 to 1,018 s each on 16 vCPUs (AMD EPYC, AMD EPYC 9R45, Intel Xeon, Intel Xeon 6975P-C, Intel Xeon Platinum 8375C, Intel Xeon Platinum 8488C).", "r²SCAN single points of the grains' perfect crystals, in our DFT code, 2 runs (12 atoms): 16 to 290 s each on 16 vCPUs (AMD EPYC 9R45, Intel Xeon Platinum 8488C).", "r²SCAN single point of the bicrystal, in our DFT code, 2 runs (246 atoms): 1,618 to 2,208 s each on 32 vCPUs (AMD EPYC 9755, Intel Xeon).", "PBEsol relaxation of the bulk, in our DFT code (12 atoms): 12 s on one H100.", "PBEsol single point of the bicrystal, in our DFT code (246 atoms): 1,169 s on 32 vCPUs (Intel Xeon).", "PBEsol single points of the grains' perfect crystals, in our DFT code (12 atoms): 151 s on 16 vCPUs (Intel Xeon 6975P-C).", "RPBE relaxation of the bulk, in our DFT code (12 atoms): 13 s on one H100.", "RPBE single point of the bicrystal, in our DFT code (246 atoms): 667 s on 32 vCPUs (Intel Xeon).", "RPBE single points of the grains' perfect crystals, in our DFT code (12 atoms): 137 s on 16 vCPUs (Intel Xeon 6975P-C).", "r²SCAN transmission in our DFT code, 2 runs (363 atoms): 223 to 227 s each on one H100.", "PBEsol transmission in our DFT code (363 atoms): 192 s on one H100.", "LAK transmission in our DFT code (363 atoms): 263 s on one H100."]}